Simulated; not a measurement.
{"formula": "ZnCoAs2O7", "space_group": "P2_1/c", "property": "band gap", "method": {"name": "HSE06, without phonons or spin–orbit coupling", "program": "dft", "known_error": "In our tests on 44 magnetic insulators of 3d metals, HSE06 missed the measured gap, mostly an edge of absorption, by 0.7 eV on average, and was usually too wide."}, "notes": ["HSE06's band edges were sought on its k-mesh, at points where the ground state's bands lie at or near their edges, and where its own levels pointed to a narrower gap. So a place that symmetry doesn't fix is usually taken from those bands, and is only rough.", "Excitations within a partly filled d shell can absorb light far below this gap.", "Coordinates of k are in the reciprocal axes of the conventional cell.", "The remaining notes are on the crystal's structure and ground state.", "r²SCAN+U can choose the wrong magnetic order, or give one to a crystal that really has none."], "structure": {"cell": {"a": 7.208, "b": 8.535, "c": 9.576, "beta": 114.49}, "sites": [["Zn", "4e", 0.2312, 0.0676, 0.1157], ["Co", "4e", 0.3047, 0.0568, 0.6706], ["As", "4e", 0.0468, 0.7384, 0.7309], ["As", "4e", 0.48, 0.7314, 0.0366], ["O", "4e", 0.0208, 0.5926, 0.6064], ["O", "4e", 0.0928, 0.59, 0.1723], ["O", "4e", 0.1486, 0.2437, 0.7168], ["O", "4e", 0.2436, 0.6735, 0.9007], ["O", "4e", 0.3615, 0.2418, 0.5518], ["O", "4e", 0.4569, 0.5977, 0.6146], ["O", "4e", 0.4786, 0.0794, 0.3428]], "relaxed_in": "r²SCAN+U (U = 2.3 eV on Co)", "starting_structure": "a calculated one from the Materials Project"}, "values": {"band_gap_eV": 3.51, "gap_type": "indirect, but nearly direct", "valence_top_at": "near k = (0.2, 0.5, −0.4)", "conduction_bottom_at": "Γ", "least_direct_gap_eV": 3.53, "least_direct_gap_at": "Γ", "sizes_of_the_largest_moments_within_atomic_spheres_μB": {"Co": 2.58}}, "ground_state": {"method": "r²SCAN+U", "program": "dft", "energy_above_hull_meV_per_atom": 17, "band_gap_eV": 2.57, "magnetic_order": "antiferromagnetic"}, "run_times": {"this_property": ["HSE06 single point with band energies (44 atoms, 20 k-points, bands at 7 k-points, spin-polarised): 3.5 min on 32 vCPUs (AMD EPYC)."]}}